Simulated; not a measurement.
{"formula": "Ca2TiMoO6", "space_group": "P-1", "property": "band gap", "method": {"name": "HSE06, without phonons or spin–orbit coupling", "program": "dft", "known_error": "In our one test on a magnet of a 4d or 5d metal HSE06's gap was about 2 eV wider than the measured one, and in 44 magnetic insulators of 3d metals it missed by 0.7 eV on average."}, "notes": ["Those differ slightly, which adds to the error of any difference between the runs, and can by itself fail a check.", "Whether the gap is direct is judged in the zone of the magnetic cell, which is twice as large as the crystal's primitive cell and folds its bands.", "An atomic sphere holds only a third to three quarters of a 4d or 5d ion's spin.", "The remaining notes are on the crystal's structure and ground state.", "The gap in r²SCAN+U may be too narrow, but a U on Mo or W can also open a gap in a crystal that is really a metal.", "r²SCAN+U can choose the wrong magnetic order, or give one to a crystal that really has none.", "With a U, an order of the d orbitals can distort a crystal far more than it really does."], "caution": "Some of these results are doubtful; see the notes after them.", "structure": {"cell": {"a": 5.421, "b": 5.573, "c": 7.673, "alpha": 89.89, "beta": 89.73, "gamma": 89.98}, "sites": [["Ca", "2i", 0.0143, 0.5529, 0.251], ["Ca", "2i", 0.4884, 0.0449, 0.249], ["Ti", "1a", 0, 0, 0], ["Ti", "1b", 0, 0, 0.5], ["Mo", "1e", 0.5, 0.5, 0], ["Mo", "1h", 0.5, 0.5, 0.5], ["O", "2i", 0.0863, 0.0255, 0.7496], ["O", "2i", 0.1958, 0.285, 0.4516], ["O", "2i", 0.2018, 0.2928, 0.0446], ["O", "2i", 0.2873, 0.8026, 0.0458], ["O", "2i", 0.2937, 0.7947, 0.4545], ["O", "2i", 0.4135, 0.5241, 0.7501]], "relaxed_in": "r²SCAN+U (U = 1.4 eV on Ti and 2.7 eV on Mo)", "starting_structure": "a calculated one from the Open Quantum Materials Database"}, "values": {"band_gap_eV": 1.47, "gap_type": "indirect", "least_direct_gap_eV": 1.5, "sizes_of_the_largest_moments_within_atomic_spheres_μB": {"Mo": 1.02}}, "ground_state": {"method": "r²SCAN+U", "program": "dft", "energy_above_hull_meV_per_atom": 5, "band_gap_eV": 1.27, "magnetic_order": "antiferromagnetic"}, "notes_on_the_results": {"notes": ["HSE06 can hold up moments and open a false gap in a compound of a 4d or 5d metal that is really a metal, as many ruthenates and molybdates are.", "The remaining notes are on the crystal's structure and ground state.", "The crystal's structure is within 0.1 Å of space group P2_1/m.", "The crystal's relaxation began in space group P2_1/m with 20 atoms in the primitive cell, and didn't keep that symmetry."]}, "run_times": {"this_property": ["HSE06 single point (40 atoms, 16 k-points, spin-polarised): 88 s on 32 vCPUs (AMD EPYC).", "PBEsol+U single point, 2 runs (40 atoms, 8 k-points, spin-polarised): 24 s each on 4 vCPUs (AMD EPYC).", "PBEsol+U search for the lowest filling of the orbitals (40 atoms, 8 k-points, spin-polarised, light settings): 3.4 min on 4 vCPUs (AMD EPYC).", "HSE06 single point (40 atoms, 16 k-points, spin-polarised): 5.0 min on 32 vCPUs (AMD EPYC).", "Together these used 3.7 vCPU-hours."]}}